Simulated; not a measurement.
{"formula": "TmMnO3", "space_group": "P6_3cm", "property": "relaxed structure and formation energy", "method": {"name": "r²SCAN+U (U = 1.7 eV on Mn)", "program": "our DFT code", "known_error": "On oxides and halides with a U in our tests, it missed measured formation enthalpies by 0.03 eV per atom and volumes by 1% on average. Its competing phases and elements may have used any of our builds. Put on one zero, their energies agreed within 0.13 meV per atom in nine of ten, but about one magnetic run in fifty ended in another state."}, "notes": ["A learned potential took the relaxation's first steps, and DFT finished it. No distortion of lower symmetry was looked for, except any that an order of spins or orbitals brings, so the crystal may be unstable against one.", "The hull is built from a list of measured and predicted phases of these elements, in the same method. Most of those were relaxed by a learned potential and then loosely by DFT, which in a few left the potential's cell as it was.", "The energies of the metals with a U, and of O₂, F₂ and Cl₂, each have a shift that is fitted to measured formation enthalpies.", "A label such as Tm1 counts that element's sites, in the structure's order.", "The formation energy is relative to hcp Tm (taken without spin, though weak 5d moments would lower that metal by about 25 meV per atom in r²SCAN with 4f frozen), Mn's fitted energy and O₂'s fitted energy.", "Tm is calculated as trivalent, with its 4f electrons held in the core, so their moment and levels are left out. Its PAW file is pslibrary's, regenerated with an added f projector that was set by agreement with VASP.", "Holding 4f in the core leaves false steps in formation energy from one lanthanide to the next. In our tests against measurement, and relative to La₂O₃, the sesquioxides in plain r²SCAN are bound too weakly by 0.4 eV for each Pr, 0.25 for Nd and 0.1 for Sm, and too strongly by up to 0.1 for Tb to Er and 0.2 for Tm. Gd's and Lu's, with 4f in the valence, are 0.15 and 0.2 too weak on that scale. The steps are smaller in alloys. The energy above the hull mostly cancels these steps. A frozen 4f shell overstates the lanthanides' contraction. In our r²SCAN tests against measured cells, insulators' volumes were typically 2% too large with Pr or Nd and 1 to 2% too small with Dy to Tm, against 0.5% too large with Y, La or Lu. Tm's empty 4f level may really lie below the conduction band, and narrow the gap.", "In our tests on oxides, the gap in r²SCAN with a U missed measured ones by 0.5 eV on average, and was about as often too wide as too narrow.", "r²SCAN+U can choose the wrong magnetic order, or give one to a crystal that really has none."], "caution": "Some of these results are doubtful; see the notes after them.", "values": {"formation_energy_eV_per_atom": -3.125, "energy_above_hull_meV_per_atom": 0, "band_gap_eV": 1.34, "gap_is_direct": true, "least_direct_gap_eV": 1.34, "density_g_per_cm3": 7.53, "volume_Å3_per_atom": 11.99, "magnetic_order_without_4f_moments": "ferrimagnetic", "kind_of_order_is_decided_in_this_method": false, "net_moment_without_4f_moments_μB_per_formula_unit": 1.33, "dimensions_of_bonding": 3, "is_polar": true, "nearest_neighbours_Å": {"Mn–O": 1.87, "Tm–O": 2.23}, "neighbours": {"Tm1 and Tm2": "7 O at 2.23 to 2.37 Å", "Mn": "5 O at 1.87 to 2.04 Å [MnO₅ trigonal bipyramid]", "O1 and O2": "3 Mn at 2.03 to 2.04 Å and 1 Tm at 2.26 to 2.37 Å", "O3 and O4": "1 Mn at 1.87 to 1.88 Å and 3 Tm at 2.23 to 2.29 Å"}, "shortest_distances_of_other_pairs_Å": {"Tm–Mn": 3.25, "Mn–Mn": 3.49, "Tm–Tm": 3.49}, "lowest_mixture_of_other_formulas": [{"formula": "Tm2O3", "space_group": "Ia-3", "share_of_atoms": 0.4, "formation_energy_eV_per_atom": -4.104, "structure_is_from": "the Materials Project"}, {"formula": "TmMn2O5", "space_group": "Pbam", "share_of_atoms": 0.32, "formation_energy_eV_per_atom": -2.705, "structure_is_from": "the Materials Project"}, {"formula": "Mn3O4", "space_group": "I4_1/amd", "share_of_atoms": 0.28, "formation_energy_eV_per_atom": -2.061}], "energy_above_that_mixture_meV_per_atom": -41}, "structure": {"cell": {"a": 6.046, "c": 11.359}, "sites": [["Tm", "2a", 0, 0, 0], ["Tm", "4b", "1/3", "2/3", 0.0454], ["Mn", "6c", 0.3335, 0, 0.2758], ["O", "2a", 0, 0, 0.3014], ["O", "4b", "1/3", "2/3", 0.254], ["O", "6c", 0.3048, 0, 0.1111], ["O", "6c", 0.3614, 0, 0.4401]], "relaxed_in": "r²SCAN+U (U = 1.7 eV on Mn)", "before_relaxation": {"source": "a calculated one from the Materials Project", "space_group": "P6_3cm", "cell": {"a": 6.053, "c": 11.351}, "sites": [["Tm", "2a", 0, 0, 0], ["Tm", "4b", "1/3", "2/3", 0.0451], ["Mn", "6c", 0.3335, 0, 0.2757], ["O", "2a", 0, 0, 0.3002], ["O", "4b", "1/3", "2/3", 0.255], ["O", "6c", 0.3055, 0, 0.1109], ["O", "6c", 0.3608, 0, 0.4402]]}}, "measured": ["The measured magnetic order of its Mn atoms is antiferromagnetic, with neighbouring spins about 120° apart, at low temperature (quoted by Massa et al., Journal of Physics: Condensed Matter, 2014).", "The measured Néel temperature of its Mn atoms is about 84 K (quoted by Massa et al., Journal of Physics: Condensed Matter, 2014).", "A real order can be non-collinear, or repeat over a longer distance than any of the few arrangements that are calculated."], "notes_on_the_results": {"notes": ["Through its 7 O, each Tm shares edges with 6 Tm and 3 Mn, and corners with 3 Mn. Through its 5 O, Mn shares edges with 3 Tm, and corners with 3 Tm and 6 Mn (Mn–O–Mn 118 to 119°).", "Another structure of this formula, one from the Materials Project in space group Pnma, lies 29 meV per atom above the crystal.", "The relaxed crystal is itself among the listed phases, one from the Materials Project, and the Materials Project or the COD lists a sample in its space group.", "The magnetic order is undecided, since the lowest states are too close to rank with confidence.", "The gap depends on the order: in r²SCAN+U and on the same k-points, another state, with opposed spins and no net moment, has a gap that is 0.05 eV wider.", "Occupations of the d shells' natural orbitals, out of 1 for each spin, with U = 1.7 eV on Mn: Mn, majority 1.00 × 2, 0.99 × 2, 0.45 and minority 0.26, 0.11, 0.10, 0.09, 0.08.", "The electrons with a U may settle in several states, and this is the lowest that a search found in this cell.", "The band gap is direct, at Γ. Both edges of the gap belong to the majority spin."]}, "run_times": {"relaxation_and_ground_state": ["The learned potential PET-OMat, first guess at the structure, which DFT may not use (30 atoms): 26 s on 4 vCPUs (AMD EPYC).", "Our DFT code, r²SCAN+U single point, 4 runs (30 atoms, spin-polarised): from 29 s to 37 s (both of those: 18 k-points, light settings) on 4 vCPUs (AMD EPYC), summing to 2.2 min.", "Our DFT code, r²SCAN+U single point, 21 runs (spin-polarised): from 17 s (30 atoms, 108 k-points, light settings) to 2.6 min (30 atoms, 144 k-points) on 16 vCPUs (AMD EPYC), summing to 20 min.", "Our DFT code, r²SCAN+U search for the lowest filling of the orbitals, 2 runs (30 atoms, spin-polarised, light settings): 47 s (12 k-points) and 93 s (18 k-points) on 4 vCPUs (AMD EPYC).", "Our DFT code, r²SCAN+U relaxation, 5 runs (spin-polarised, 5 steps): from 26 s (30 atoms, 32 k-points) to 84 s (60 atoms, 16 k-points) on 16 vCPUs (AMD EPYC), summing to 4.1 min.", "Our DFT code, r²SCAN+U single point with band energies, 2 runs (30 atoms, 144 k-points, spin-polarised): 47 s (bands at 4 k-points) and 71 s (bands at 57 k-points) on 16 vCPUs (AMD EPYC).", "Together these used 7.2 vCPU-hours."]}}